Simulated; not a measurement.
{"material": "monolayer GaSe on NbC(100)", "family": "contacts to monolayer semiconductors", "design": {"channel": "GaSe", "contact": "NbC", "face": null}, "system": "monolayer GaSe on NbC(100)", "channel": "GaSe", "contact": "NbC", "contact_structure": "rock salt", "contact_face": "(100)", "method": "One unstrained sheet on a slab of the contact, relaxed in r²SCAN+rVV10 by our DFT code, with 0.1 eV of Gaussian smearing, from a structure that the learned potential PET-MAD had chosen and relaxed. The free sheet's HSE06 band edges, with spin–orbit shifts from r²SCAN in VASP, are placed by the electrostatic potential at the sheet's innermost atoms. The values are the cells' weighted mean.", "check_against_measurements": {"summary": "Against published spectra of 18 monolayers on clean conductors (such as those of Bruix et al.), hole barriers were 0.20 eV off (root mean square, and 0.64 at worst), and the change from one channel to another 0.13 eV off, while three monolayer transistors' electron barriers (Xing et al. and Liu et al.) were 0.16 to 0.63 eV under the calculated ones. The change from one contact to another is much less sure: in those spectra it was 0.23 eV off, no better than predicting no change (0.20), and in devices, mostly of thicker flakes that were calculated as one sheet, it was 0.34 eV off against 0.42, a gain that rests on one laboratory's series, with only 5 of 14 large calculated changes measured at half their size or more. One more measured contact gave no result, as its relaxation didn't settle. A later comparison, with one spectrum each of MoSSe, WSSe, PtTe₂, phosphorene, arsenene and PbI₂ (such as that of Sakano et al.), was worse: their hole barriers were 0.38 eV off (0.73 for phosphorene), and a change of channel 0.41 eV, against 0.73 for predicting none. Beyond those, only the dichalcogenides of Mo and W, PtSe₂, InSe and GaSe were compared. The other properties, the metallic compounds and most of the other contacts weren't.", "properties": {"electron barrier": {"bar": "missed, with an error of 0.23 eV in a change of contact in spectra, against 0.20 for predicting no change, though it met the bar in devices and, over all the spectra, for a change of channel", "least_change_taken_as_resolved": "0.45 eV"}, "hole barrier": {"bar": "missed, with an error of 0.23 eV in a change of contact in spectra, against 0.20 for predicting no change, though it met the bar in devices and, over all the spectra, for a change of channel", "least_change_taken_as_resolved": "0.45 eV"}}, "failed": {"a barrier's change between two contacts, against spectra": "an error in a change of 0.23 eV, against a bar of 0.40 and 0.20 for predicting no change, though it beat that against devices"}}, "limits": "This is an ideal, clean and static contact to an undoped sheet, unlike a metal that is evaporated straight onto one. The free sheet's edges are moved rigidly, which leaves out the contact's screening of the gap and the mixing of their states. Barriers read from transistors can be far lower. Only pure Fe, Co and Ni have spin, and no charge density wave is looked for. The sheet can shift one thin slab's work function by up to about 0.3 eV.", "caution": "Some of these results are doubtful; see the notes after them.", "definitions": "The electron barrier is the sheet's conduction edge less the Fermi level, and the hole barrier the Fermi level less its valence edge. The spacing is between the two facing planes of atoms. The work of separation parts the two without letting either relax.", "free_sheet": {"structure": "GaSe type", "lattice_A": [3.75, 3.75], "ionisation_energy_eV": 6.312, "electron_affinity_eV": 3.324}, "values": {"electron_barrier_eV": 0.386, "hole_barrier_eV": 2.602, "work_function_of_slab_underside_eV": 3.712, "vacuum_level_change_on_adding_sheet_eV": 0.026, "rigid_work_of_separation_J_per_m2": 0.593, "spacing_between_outer_planes_A": 2.961}, "cells": [{"contact_thickness": "4 planes", "contact_strains": [0.0265, -0.0123], "area_A2": 60.9, "weight": 0.5, "values": {"electron_barrier_eV": 0.385, "hole_barrier_eV": 2.603, "work_function_of_slab_underside_eV": 3.68, "vacuum_level_change_on_adding_sheet_eV": 0.058, "rigid_work_of_separation_J_per_m2": 0.574, "spacing_between_outer_planes_A": 2.987}, "largest_force_eV_per_A": 0.006, "structure_from_learned_potential": {"cell_A": [[-0.0, 6.496, 0.0], [-9.376, -3.248, 0.0], [0.0, 0.0, 28.648]], "symbols": ["Ga", "Ga", "Se", "Se", "Ga", "Ga", "Se", "Se", "Ga", "Ga", "Se", "Se", "Ga", "Ga", "Se", "Se", "Ga", "Ga", "Se", "Se", "Nb", "Nb", "Nb", "Nb", "Nb", "Nb", "C", "C", "C", "C", "C", "C", "Nb", "Nb", "Nb", "Nb", "Nb", "Nb", "C", "C", "C", "C", "C", "C", "Nb", "Nb", "Nb", "Nb", "Nb", "Nb", "C", "C", "C", "C", "C", "C", "Nb", "Nb", "Nb", "Nb", "Nb", "Nb", "C", "C", "C", "C", "C", "C"], "positions_A": [[-7.533, 4.352, 20.455], [-7.531, 4.35, 18.007], [-7.519, 6.535, 21.591], [-7.494, 6.519, 16.854], [-3.794, 4.373, 20.451], [-3.792, 4.37, 17.998], [-3.766, 6.532, 21.629], [-3.731, 6.526, 16.8], [-5.626, 7.622, 20.451], [-5.623, 7.618, 17.998], [-5.652, 9.78, 21.631], [-5.682, 9.774, 16.799], [-0.022, 4.385, 20.442], [-0.02, 4.381, 17.988], [-0.021, 6.53, 21.648], [-0.018, 6.534, 16.775], [-1.885, 7.601, 20.456], [-1.884, 7.599, 18.007], [-1.9, 9.783, 21.593], [-1.92, 9.767, 16.853], [-0.003, 0.0, 13.653], [-3.148, 0.0, 13.642], [-6.275, -0.001, 13.62], [-0.001, 3.246, 13.614], [-3.104, 3.247, 13.62], [-6.233, 3.248, 13.643], [-7.814, -1.624, 13.827], [-1.567, 1.623, 13.827], [-4.691, 1.622, 13.823], [-7.814, 1.621, 13.826], [-1.565, 4.869, 13.826], [-4.689, 4.871, 13.823], [-7.813, 1.624, 11.49], [-1.563, 4.872, 11.49], [-4.688, 4.872, 11.49], [-7.813, -1.624, 11.49], [-1.563, 1.624, 11.49], [-4.688, 1.624, 11.49], [-6.25, 3.248, 11.563], [0.0, 0.0, 11.563], [-3.125, 0.0, 11.563], [-6.25, 0.0, 11.563], [0.0, 3.248, 11.563], [-3.125, 3.248, 11.563], [-6.25, 0.0, 9.352], [0.0, 3.248, 9.352], [-3.125, 3.248, 9.352], [-6.25, 3.248, 9.352], [0.0, 0.0, 9.352], [-3.125, 0.0, 9.352], [-4.688, 1.624, 9.253], [-7.813, 1.624, 9.253], [-1.563, 4.872, 9.253], [-4.688, -1.624, 9.253], [-7.813, -1.624, 9.253], [-1.563, 1.624, 9.253], [-4.688, -1.624, 7.202], [-7.813, -1.624, 7.202], [-1.563, 1.624, 7.202], [-4.688, 1.624, 7.202], [-7.813, 1.624, 7.202], [-1.563, 4.872, 7.202], [-3.125, 0.0, 7.0], [-6.25, 0.0, 7.0], [0.0, 3.248, 7.0], [-3.125, 3.248, 7.0], [-6.25, 3.248, 7.0], [0.0, 0.0, 7.0]]}, "structure_after_dft": {"cell_A": [[-0.0, 6.496, 0.0], [-9.376, -3.248, 0.0], [0.0, 0.0, 28.648]], "symbols": ["Ga", "Ga", "Se", "Se", "Ga", "Ga", "Se", "Se", "Ga", "Ga", "Se", "Se", "Ga", "Ga", "Se", "Se", "Ga", "Ga", "Se", "Se", "Nb", "Nb", "Nb", "Nb", "Nb", "Nb", "C", "C", "C", "C", "C", "C", "Nb", "Nb", "Nb", "Nb", "Nb", "Nb", "C", "C", "C", "C", "C", "C", "Nb", "Nb", "Nb", "Nb", "Nb", "Nb", "C", "C", "C", "C", "C", "C", "Nb", "Nb", "Nb", "Nb", "Nb", "Nb", "C", "C", "C", "C", "C", "C"], "positions_A": [[-7.532, 4.345, 20.34], [-7.53, 4.335, 17.913], [-7.52, 6.53, 21.461], [-7.488, 6.495, 16.749], [-3.794, 4.365, 20.329], [-3.795, 4.35, 17.895], [-3.768, 6.526, 21.5], [-3.728, 6.509, 16.715], [-5.626, 7.614, 20.328], [-5.621, 7.6, 17.893], [-5.651, 9.773, 21.502], [-5.688, 9.759, 16.713], [-0.023, 4.372, 20.313], [-0.021, 4.355, 17.874], [-0.022, 6.52, 21.514], [-0.02, 6.523, 16.703], [-1.886, 7.594, 20.339], [-1.886, 7.584, 17.912], [-1.9, 9.777, 21.463], [-1.932, 9.744, 16.747], [-0.0, 0.002, 13.697], [-3.142, 0.001, 13.69], [-6.269, 0.0, 13.668], [0.001, 3.247, 13.654], [-3.106, 3.246, 13.67], [-6.234, 3.248, 13.691], [-7.813, -1.626, 13.797], [-1.562, 1.622, 13.798], [-4.688, 1.624, 13.8], [-7.814, 1.626, 13.8], [-1.562, 4.874, 13.799], [-4.687, 4.871, 13.798], [-7.813, 1.624, 11.522], [-1.563, 4.872, 11.522], [-4.688, 4.872, 11.522], [-7.813, -1.624, 11.522], [-1.563, 1.624, 11.522], [-4.688, 1.624, 11.522], [-6.25, 3.248, 11.621], [0.0, 0.0, 11.621], [-3.125, 0.0, 11.621], [-6.25, 0.0, 11.621], [0.0, 3.248, 11.621], [-3.125, 3.248, 11.621], [-6.25, 0.0, 9.41], [0.0, 3.248, 9.41], [-3.125, 3.248, 9.41], [-6.25, 3.248, 9.41], [0.0, 0.0, 9.41], [-3.125, 0.0, 9.41], [-4.688, 1.624, 9.283], [-7.813, 1.624, 9.283], [-1.563, 4.872, 9.283], [-4.688, -1.624, 9.283], [-7.813, -1.624, 9.283], [-1.563, 1.624, 9.283], [-4.688, -1.624, 7.248], [-7.813, -1.624, 7.248], [-1.563, 1.624, 7.248], [-4.688, 1.624, 7.248], [-7.813, 1.624, 7.248], [-1.563, 4.872, 7.248], [-3.125, 0.0, 7.089], [-6.25, 0.0, 7.089], [0.0, 3.248, 7.089], [-3.125, 3.248, 7.089], [-6.25, 3.248, 7.089], [0.0, 0.0, 7.089]]}}, {"contact_thickness": "5 planes", "contact_strains": [0.0265, -0.0123], "area_A2": 60.9, "weight": 0.5, "values": {"electron_barrier_eV": 0.386, "hole_barrier_eV": 2.602, "work_function_of_slab_underside_eV": 3.744, "vacuum_level_change_on_adding_sheet_eV": -0.005, "rigid_work_of_separation_J_per_m2": 0.612, "spacing_between_outer_planes_A": 2.935}, "largest_force_eV_per_A": 0.01, "structure_from_learned_potential": {"cell_A": [[-0.0, 6.496, 0.0], [-9.376, -3.248, 0.0], [0.0, 0.0, 30.885]], "symbols": ["Ga", "Ga", "Se", "Se", "Ga", "Ga", "Se", "Se", "Ga", "Ga", "Se", "Se", "Ga", "Ga", "Se", "Se", "Ga", "Ga", "Se", "Se", "Nb", "Nb", "Nb", "Nb", "Nb", "Nb", "C", "C", "C", "C", "C", "C", "Nb", "Nb", "Nb", "Nb", "Nb", "Nb", "C", "C", "C", "C", "C", "C", "Nb", "Nb", "Nb", "Nb", "Nb", "Nb", "C", "C", "C", "C", "C", "C", "Nb", "Nb", "Nb", "Nb", "Nb", "Nb", "C", "C", "C", "C", "C", "C", "Nb", "Nb", "Nb", "Nb", "Nb", "Nb", "C", "C", "C", "C", "C", "C"], "positions_A": [[-14.345, 1.104, 22.693], [-14.345, 1.105, 20.244], [-14.358, 3.291, 23.822], [-14.379, 3.274, 19.095], [-10.619, 1.106, 22.693], [-10.617, 1.107, 20.244], [-10.601, 3.29, 23.826], [-10.574, 3.275, 19.09], [-12.479, 4.389, 22.676], [-12.477, 4.387, 20.221], [-12.481, 6.531, 23.885], [-12.481, 6.538, 19.01], [-6.878, 1.13, 22.686], [-6.877, 1.129, 20.233], [-6.85, 3.286, 23.869], [-6.815, 3.282, 19.031], [-8.706, 4.375, 22.687], [-8.705, 4.373, 20.235], [-8.735, 6.535, 23.865], [-8.769, 6.529, 19.039], [-0.025, -0.001, 15.873], [-3.128, -0.002, 15.866], [-6.23, -0.001, 15.872], [0.019, 3.247, 15.895], [-3.126, 3.248, 15.907], [-6.272, 3.247, 15.897], [-7.816, -1.626, 16.076], [-1.563, 1.621, 16.078], [-4.691, 1.621, 16.078], [-7.815, 1.622, 16.077], [-1.564, 4.871, 16.08], [-4.691, 4.871, 16.08], [-7.813, 1.624, 13.763], [-1.563, 4.872, 13.763], [-4.688, 4.872, 13.763], [-7.813, -1.624, 13.763], [-1.563, 1.624, 13.763], [-4.688, 1.624, 13.763], [-6.25, 3.248, 13.8], [0.0, 0.0, 13.8], [-3.125, 0.0, 13.8], [-6.25, 0.0, 13.8], [0.0, 3.248, 13.8], [-3.125, 3.248, 13.8], [-6.25, 0.0, 11.541], [0.0, 3.248, 11.541], [-3.125, 3.248, 11.541], [-6.25, 3.248, 11.541], [0.0, 0.0, 11.541], [-3.125, 0.0, 11.541], [-4.688, 1.624, 11.538], [-7.813, 1.624, 11.538], [-1.563, 4.872, 11.538], [-4.688, -1.624, 11.538], [-7.813, -1.624, 11.538], [-1.563, 1.624, 11.538], [-4.688, -1.624, 9.33], [-7.813, -1.624, 9.33], [-1.563, 1.624, 9.33], [-4.688, 1.624, 9.33], [-7.813, 1.624, 9.33], [-1.563, 4.872, 9.33], [-3.125, 0.0, 9.271], [-6.25, 0.0, 9.271], [0.0, 3.248, 9.271], [-3.125, 3.248, 9.271], [-6.25, 3.248, 9.271], [0.0, 0.0, 9.271], [-3.125, 3.248, 7.206], [-6.25, 3.248, 7.206], [0.0, 0.0, 7.206], [-3.125, 0.0, 7.206], [-6.25, 0.0, 7.206], [0.0, 3.248, 7.206], [-1.563, 4.872, 7.0], [-4.688, -1.624, 7.0], [-7.813, -1.624, 7.0], [-1.563, 1.624, 7.0], [-4.688, 1.624, 7.0], [-7.813, 1.624, 7.0]]}, "structure_after_dft": {"cell_A": [[-0.0, 6.496, 0.0], [-9.376, -3.248, 0.0], [0.0, 0.0, 30.885]], "symbols": ["Ga", "Ga", "Se", "Se", "Ga", "Ga", "Se", "Se", "Ga", "Ga", "Se", "Se", "Ga", "Ga", "Se", "Se", "Ga", "Ga", "Se", "Se", "Nb", "Nb", "Nb", "Nb", "Nb", "Nb", "C", "C", "C", "C", "C", "C", "Nb", "Nb", "Nb", "Nb", "Nb", "Nb", "C", "C", "C", "C", "C", "C", "Nb", "Nb", "Nb", "Nb", "Nb", "Nb", "C", "C", "C", "C", "C", "C", "Nb", "Nb", "Nb", "Nb", "Nb", "Nb", "C", "C", "C", "C", "C", "C", "Nb", "Nb", "Nb", "Nb", "Nb", "Nb", "C", "C", "C", "C", "C", "C"], "positions_A": [[-14.343, 1.068, 22.556], [-14.344, 1.081, 20.13], [-14.356, 3.254, 23.674], [-14.391, 3.238, 18.965], [-10.615, 1.07, 22.555], [-10.612, 1.083, 20.129], [-10.6, 3.254, 23.676], [-10.561, 3.238, 18.963], [-12.477, 4.342, 22.525], [-12.477, 4.354, 20.082], [-12.478, 6.488, 23.729], [-12.48, 6.517, 18.917], [-6.877, 1.091, 22.543], [-6.88, 1.103, 20.108], [-6.848, 3.248, 23.72], [-6.809, 3.256, 18.927], [-8.703, 4.337, 22.544], [-8.701, 4.35, 20.109], [-8.733, 6.496, 23.717], [-8.774, 6.502, 18.929], [-0.028, 0.001, 15.936], [-3.126, 0.0, 15.915], [-6.224, -0.0, 15.934], [0.024, 3.248, 15.958], [-3.124, 3.248, 15.965], [-6.273, 3.249, 15.959], [-7.814, -1.625, 16.067], [-1.565, 1.624, 16.069], [-4.687, 1.624, 16.068], [-7.812, 1.622, 16.066], [-1.563, 4.87, 16.062], [-4.687, 4.871, 16.063], [-7.813, 1.624, 13.824], [-1.563, 4.872, 13.824], [-4.688, 4.872, 13.824], [-7.813, -1.624, 13.824], [-1.563, 1.624, 13.824], [-4.688, 1.624, 13.824], [-6.25, 3.248, 13.828], [0.0, 0.0, 13.828], [-3.125, 0.0, 13.828], [-6.25, 0.0, 13.828], [0.0, 3.248, 13.828], [-3.125, 3.248, 13.828], [-6.25, 0.0, 11.588], [0.0, 3.248, 11.588], [-3.125, 3.248, 11.588], [-6.25, 3.248, 11.588], [0.0, 0.0, 11.588], [-3.125, 0.0, 11.588], [-4.688, 1.624, 11.591], [-7.813, 1.624, 11.591], [-1.563, 4.872, 11.591], [-4.688, -1.624, 11.591], [-7.813, -1.624, 11.591], [-1.563, 1.624, 11.591], [-4.688, -1.624, 9.375], [-7.813, -1.624, 9.375], [-1.563, 1.624, 9.375], [-4.688, 1.624, 9.375], [-7.813, 1.624, 9.375], [-1.563, 4.872, 9.375], [-3.125, 0.0, 9.344], [-6.25, 0.0, 9.344], [0.0, 3.248, 9.344], [-3.125, 3.248, 9.344], [-6.25, 3.248, 9.344], [0.0, 0.0, 9.344], [-3.125, 3.248, 7.258], [-6.25, 3.248, 7.258], [0.0, 0.0, 7.258], [-3.125, 0.0, 7.258], [-6.25, 0.0, 7.258], [0.0, 3.248, 7.258], [-1.563, 4.872, 7.094], [-4.688, -1.624, 7.094], [-7.813, -1.624, 7.094], [-1.563, 1.624, 7.094], [-4.688, 1.624, 7.094], [-7.813, 1.624, 7.094]]}}], "notes_on_the_results": {"notes": ["some of the sheet's atoms lie about a bond's length from the contact's, so mixed states may lie in its gap"]}, "run_times": ["starting structure from the learned potential PET-MAD, 2 runs (68 to 80 atoms): 40 to 42 s each on 16 vCPUs (AMD EPYC).", "r²SCAN+rVV10 relaxation in our DFT code, 2 runs (68 to 80 atoms): 305 to 313 s each on 16 vCPUs (AMD EPYC, Intel Xeon).", "r²SCAN+rVV10 single point in our DFT code, 2 runs (68 to 80 atoms): 104 to 128 s each on 60 vCPUs (AMD EPYC).", "r²SCAN+rVV10 single points on the whole and its two parts in our DFT code, 2 runs (68 to 80 atoms): 133 to 166 s each on 16 vCPUs (AMD EPYC, Intel Xeon)."]}